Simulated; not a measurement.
{"formula": "Sr5Ga6O14", "space_group": "P2_1/c", "property": "point defect", "of": {"defect": "Mg on Ga's site", "site": ["Ga", "4e", 0.2688, 0.0862, 0.753]}, "method": {"name": "HSE06 supercell at one k-point, with the atoms held where r²SCAN left them after a search in PBEsol, and corrected for its size", "program": "VASP 6.6.1, with our DFT code for the band gap and the permittivities, and pydefect 0.10.1 for the correction", "known_error": "Only two deep acceptors' levels were checked, which were 0.06 and 0.13 eV deeper than measured; it binds localised holes less deeply than our study in r²SCAN, by up to 2 eV in the widest gaps."}, "notes": ["Only the nearest neighbours are listed, so longer bonds may be left out.", "The remaining notes are on the crystal's structure and ground state.", "The measured crystal that matches it was made under high pressure, and may be only metastable at normal pressure.", "The gap in r²SCAN is typically 20 to 30% too narrow, by our tests."], "caution": "Some of these results are doubtful; see the notes after them.", "structure": {"cell": {"a": 8.156, "b": 8.191, "c": 10.894, "beta": 92.33}, "sites": [["Sr", "2a", 0, 0, 0], ["Sr", "4e", 0.1593, 0.09, 0.469], ["Sr", "4e", 0.4083, 0.7477, 0.0026], ["Ga", "4e", 0.1043, 0.7287, 0.7394], ["Ga", "4e", 0.2688, 0.0862, 0.753], ["Ga", "4e", 0.3867, 0.0598, 0.2122], ["O", "4e", 0.1015, 0.1816, 0.8377], ["O", "4e", 0.1058, 0.7208, 0.9056], ["O", "4e", 0.1633, 0.5774, 0.1618], ["O", "4e", 0.228, 0.5819, 0.6515], ["O", "4e", 0.3369, 0.2381, 0.6387], ["O", "4e", 0.4133, 0.0586, 0.3771], ["O", "4e", 0.4243, 0.0104, 0.8654]], "relaxed_in": "r²SCAN", "starting_structure": "a measured one from the Crystallography Open Database"}, "values": {"host_band_gap_eV": 4.76, "stable_charges": null, "transition_levels": [{"charges": "+2/0", "above_valence_band_eV": null, "below_conduction_band_eV": null}, {"charges": "0/-1", "above_valence_band_eV": 0.79, "below_conduction_band_eV": 3.97}]}, "ground_state": {"method": "r²SCAN", "program": "our DFT code", "energy_above_hull_meV_per_atom": 4, "magnetic_order": "none"}, "notes_on_the_results": {"notes": ["Charges from +3 to −1 were calculated, in a supercell of 100 atoms whose images lie 11.6 Å apart. There, at one mean-value k-point, away from Γ, VASP relaxed 17 defect structures with PBEsol, and then, with r²SCAN, the best at each charge that the defect held. A relaxation stops, often at its first step in the second functional, once it is predicted to gain under 4 meV more in the first or 8 meV in the second, and that gain is counted. One that runs out of steps may have up to 50 meV left. The size correction (after Kumagai and Oba) uses a static permittivity of 8.2 to 12.2 by axis. Of three sites it is on the one that is lowest at a charge of −1, by 0.13 and 0.31 eV in PBEsol. Its other charges were started only there, and on another site its levels may differ.", "VASP then ran HSE06 on four of the defect's structures and on the perfect cell, with the atoms held. Those are the states that were stable in r²SCAN or might become so, and the hybrid hasn't tested any other charge. The valence-band top is the perfect cell's highest level, moved by r²SCAN's step from its k-point to the true top, and the gap of 4.8 eV is HSE06's by our DFT code.", "The study in r²SCAN has these doubts. The closed shell at a charge of +1 came out unstable beside a stable open one, from whose structure it wasn't started. So a lower form or spin of it may have been missed, and its energy and levels aren't settled. By this method a hole also traps itself in the perfect crystal, by 0.95 eV, so no more than the rest of its depth binds it to the defect. The hybrid ran only on its structures, so a level beside a charge of +1 isn't settled here either.", "As the Fermi level rises through the gap, the defect's charge seems to go from +2 to 0, then −1. (+2/0) isn't settled, and came out 0.52 eV above the valence-band top and 4.25 eV below the conduction-band bottom. It takes more than one electron at once (negative U), and there the charge +1 lies 0.17 eV higher. (0/−1) lies 0.79 eV above the valence-band top and 3.97 eV below the conduction-band bottom.", "Counting from the valence-band top, the study from r²SCAN's energies, in the same gap, has (+2/0) unsettled at 0.19 eV; (0/−1) at 1.37 eV. That study's energy at a charge of 0 isn't plain r²SCAN's, whose self-interaction tends to spread a carrier. The trapped hole's energy is taken from its orbital, as calculated in the same structure without that carrier. Not all of that study's levels are settled.", "At a charge of −1, it has 4 O at 1.92 to 1.96 Å, where Ga had 4 O at 1.83 to 1.86 Å. At a charge of 0, with one unpaired electron and 90% of the atoms' spin on two O, it has 4 O at 1.90 to 2.01 Å, where Ga had 4 O at 1.83 to 1.86 Å. At a charge of +2, with one unpaired electron and 90% of the atoms' spin on two O, it has 5 O at 1.93 to 2.12 Å, where Ga had 4 O at 1.83 to 1.86 Å, and lies 1.0 Å off the site, and one O atom has moved 1.4 Å off its site.", "At a charge of +2, HSE06 leaves a force of 2.1 eV/Å, net of any in the perfect cell, on an atom, so that state might gain up to some tenths of an eV by relaxing. With self-interaction taken out, the study in r²SCAN traps a hole 1.37 eV from the valence-band top, at a charge of 0. Methods can differ by half an eV or more on such a carrier, even on one structure.", "HSE06 often makes so wide a gap too narrow, by a few tenths of an eV or, in the widest, by over 2 eV, so levels may lie further from one edge or both than is given, and one just inside the true gap may be missed."]}, "run_times": {"this_property": ["Our DFT code, r²SCAN single point (50 atoms, 18 k-points): 12 s on 16 vCPUs (AMD EPYC).", "Our DFT code, HSE06 single point with band energies (50 atoms, 8 k-points, bands at 1 k-point): 2.8 min on 32 vCPUs (AMD EPYC).", "Our DFT code, r²SCAN single point with band energies (50 atoms, 36 k-points, bands at 4 k-points): 19 s on 16 vCPUs (AMD EPYC).", "Our DFT code, r²SCAN DFPT Γ-point phonons, permittivity and Born charges with their ground state (50 atoms, 18 k-points, further k-points of its own for the field's response): 5.1 min on 16 vCPUs (AMD EPYC).", "pydefect, finite-size charge corrections, 29 runs: 2 to 4 s each on 4 vCPUs, summing to 72 s.", "Its runs, timed or not, include those on the perfect crystal, and the semilocal search for the defect's structures."]}}